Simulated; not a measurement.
{"formula": "TaNb2Mn3", "space_group": "P4/mmm", "property": "surface energy and work function", "of": {"face": "(1 0 0)", "terminations": ["TaNb2, with 3 Mn at 1.52 Å beneath it as cut", "3 Mn, with TaNb2 at 1.52 Å beneath it as cut"]}, "method": {"name": "r²SCAN on a slab", "program": "dft", "known_error": "In our r²SCAN tests, work functions were 0.2 eV too low on average and up to 0.7 (37 faces of 16 crystals), and five elements' mean surface energies within 21% of measurement; compounds' are untested."}, "notes": ["The slab has no spin, so any moment that Mn would take up at the face is left out.", "The surface stress is rough: in our test on one face of a metal, it went from 0.8 to 1.9 N/m with the mesh and the thickness.", "The slab's two sides differ, so its energy and stress are their means, and any pair of numbers is in the order of the terminations.", "The slab is bare and stoichiometric. A learned potential (PET-OMat) chose its cut and starting positions, from which r²SCAN relaxed it, with its middle held. A reconstruction may have been missed, and no other thickness was tried.", "The values leave out spin–orbit coupling."], "values": {"mean_surface_energy_J_per_m2": 3.69, "work_function_eV": [4.39, 3.84], "mean_tensile_surface_stress_averaged_over_directions_N_per_m": 2.4, "outer_atoms_move_out_from_slab_middle_A": [{"Nb": -0.05, "Ta": -0.13}, {"Mn": -0.25}]}, "structure": {"cell": {"a": 3.049, "c": 9.15}, "sites": [["Ta", "1a", 0, 0, 0], ["Nb", "2g", 0, 0, 0.3332], ["Mn", "1d", 0.5, 0.5, 0.5], ["Mn", "2h", 0.5, 0.5, 0.1662]], "relaxed_in": "r²SCAN", "starting_structure": "a calculated one from the Alexandria database", "slab": {"atoms": 30, "thickness_A": 15.2, "surface_cell": {"a": 3.05, "b": 9.15, "gamma": 90.0}}}, "ground_state": {"method": "r²SCAN", "program": "dft", "energy_above_hull_meV_per_atom": 33, "magnetic_order": "none"}, "notes_on_the_results": {"notes": ["The cut breaks 28.7 Nb–Mn (2.64 Å), 14.3 Ta–Mn (2.64 Å), 10.8 Mn–Mn (3.05 Å), 7.2 Nb–Nb (3.05 Å) and 3.6 Ta–Ta (3.05 Å) bonds per nm², for the two new faces together.", "Another cut of this face gives 3.56 J/m²."]}, "run_times": {"this_property": ["The learned potential PET-OMat, first guess at the structure, which DFT may not use (6 atoms): 6 s on 4 vCPUs (AMD EPYC).", "The learned potential PET-OMat, screening and relaxations of candidate slabs, 3 runs (at most 112 atoms): from 20 s (1 face) to 3.0 min (14 faces) on 16 vCPUs, summing to 4.3 min.", "r²SCAN relaxation in a fixed cell, 5 runs (cell with vacuum): from 32 s (12 atoms, 144 k-points, 5 steps) to 1.9 min (60 atoms, 24 k-points, 7 steps) on 16 vCPUs (Intel Xeon), summing to 5.6 min.", "r²SCAN single point, 4 runs: from 14 s (12 atoms, 1,188 k-points) to 48 s (60 atoms, 54 k-points, cell with vacuum) on 16 vCPUs (AMD EPYC), summing to 2.0 min.", "r²SCAN single point, 5 runs: from 38 s (6 atoms, 2,592 k-points) to 1.7 min (6 atoms, 2,790 k-points) on 4 vCPUs (Intel Xeon), summing to 6.1 min.", "Together these used 3.6 vCPU-hours.", "These runs were for 5 cuts of its faces together."]}}